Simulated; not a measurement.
{"series": "the O 1s line of O that is bonded to one Hf and one Si at an interface, from that of the orthorhombic HfO₂ there, by the stack", "what_changes": "the stack, and the atom's own place and strain", "about": "These values are gathered from the members' own records, and the series may have further members that aren't given here. A pair of members is compared in the methods that have both. The methods disagree on it if two put it in opposite orders, each by more than any stated margin, and it's otherwise too close to tell if one is within that margin. Signs are counted likewise. A percentage is null where the mean size is within the margin. Agreement between methods doesn't show that they're right.", "quantities": [{"quantity": "its shift, in eV", "methods_and_checks": ["XPS binding energies by ΔSCF in VASP 6.6.1, with plane waves to 420 eV and PAW potentials, in the screened hybrid HSE06, the meta-GGA r²SCAN and the GGA PBEsol, each self-consistent. A binding energy is the total energy with one core electron taken from one atom, less the ground state's, with the atoms held. The valence electrons relax about the hole. The hole is spherical and has no spin, and the other core electrons are frozen, so there are no multiplets, spin–orbit splittings, satellites or widths. The structures were relaxed beforehand in our DFT code's HSE06. The runs have the one k-point (¼, ¼, ¼). The electron leaves the cell, and the hole's periodic images are removed by this study's own solution of Komsa and Pasquarello's model, with the layers' calculated optical permittivities. That leaves a lone hole at its nearest interface, with the thick layer on each side going on for ever, and with any layer of under 8.5 Å between them as it is. No layer has free carriers. Each binding energy is calculated as a difference from the same line in a gas, and put on an absolute scale by the measured O 1s at 539.9 eV in H₂O (as given in Huang, J. Chem. Theory Comput., 20, 7990, 2024). A shift uses no measured value. The valence edge of orthorhombic HfO₂ is its bulk's, at the layer's middle in the clean stack, in each functional's own bands, and a crystal's includes spin–orbit coupling. Its distance from this cell's last filled level is our DFT code's, with r²SCAN's for PBEsol. A measurement from the Fermi level is higher by that level's height over the edge. Against measurements, this study's HSE06 values (r²SCAN's at metals) were off on average by 0.32 eV (28.4%) in 55 shifts of atoms at interfaces or defects (with the right sign in 50 of the 51 of 0.3 eV or more), 0.33 eV (12.1%) in 16 shifts between layers (with the right sign in 16 of the 16 of 0.3 eV or more) and 0.42 eV (42% of a typical shift of 1 eV) in 38 lines counted from another element's or from a metal's Fermi level. Our marks are 25% with nine right signs in ten for each of the first two groups, and 0.5 eV for the third. By those, the first misses. Without GeO₂'s values, whose miss led us to change Ge's PAW file, the first group was 0.29 eV (26.6%) off, and the first misses. 49 more measured values have no calculated one. A measured peak's assignment to a bonding is itself often inferred, and some were measured on another shell, as Ga's and Ge's 3d. Of the shifts in the first two groups, O's 12 were 0.50 eV (32.1%) off. As a test of the frozen core, HSE06's shifts between gas molecules were set against all-electron ΔSCF in PySCF: O 1s was, on average over 15 shifts, 0.02 eV (1%) off. Each value is one atom's, in one small model, and atoms of one bonding differ by a few tenths of an eV in a glass. The core is frozen but for the hole."], "members": [{"member": "O230 in a stack of orthorhombic HfO₂(100) on amorphous SiO₂, 0.7 Å into the amorphous SiO₂ from interface 2", "HSE06": -0.36, "r²SCAN": -0.3, "PBEsol": -0.33}, {"member": "O250 in a stack of orthorhombic HfO₂(100) on amorphous SiO₂, at interface 1", "HSE06": 0.34, "r²SCAN": 0.39, "PBEsol": 0.33}], "agreement": {"margin": 0.1, "all methods": {"on_each_member's_sign": {"agree": 2, "disagree": 0}, "on_each_pair's_order": {"agree": 1, "disagree": 0}}, "r²SCAN against HSE06": {"on_each_member's_sign": {"agree": 2, "disagree": 0}, "on_each_pair's_order": {"agree": 1, "disagree": 0}, "mean_difference": 0.055, "mean_absolute_difference_as_percent_of_the_mean_size": 15.7, "mean_absolute_difference_in_changes_between_members_as_percent_of_their_mean_size": 1.4}, "PBEsol against HSE06": {"on_each_member's_sign": {"agree": 2, "disagree": 0}, "on_each_pair's_order": {"agree": 1, "disagree": 0}, "mean_difference": 0.01, "mean_absolute_difference_as_percent_of_the_mean_size": 5.7, "mean_absolute_difference_in_changes_between_members_as_percent_of_their_mean_size": 5.7}}}]}